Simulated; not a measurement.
{"formula": "CuGa2AsTe2", "space_group": "I-4m2", "property": "thermal expansion", "method": {"name": "the quasi-harmonic approximation to first order (Grüneisen's relation), by finite displacements in r²SCAN+rVV10", "program": "The DFT code for the forces and stresses, with our own scripts for the phonons and their sums", "known_error": "In our test of r²SCAN on 31 insulators without moments, mostly simple and all bonded in three dimensions, the mean coefficient near 300 K was typically 9% from the measured one, and nine in ten were within 20%, while the seven whose axes were compared, all uniaxial, were typically 1 × 10⁻⁶/K off along an axis and 4 at worst, which a crystal that expands more may exceed."}, "notes": ["The phonons are frozen waves at 9 special wavevectors, in supercells of up to 24 atoms, with the crystal pulled and pushed by up to 0.8%.", "The modes and the stiffness are kept as at 0 K, so above 300 K a real crystal's coefficient usually rises further than these do.", "The full quasi-harmonic approximation, which lets the crystal soften as it swells and here, as a simplification, takes each frequency as a straight line in the strain, tends to overshoot in insulators.", "The listed modes are at the volume of 0 K, and their Grüneisen parameters are for pressure from all sides. A single mode's is less sure than a group's, above all at a low frequency.", "Left out are defects, melting and other changes of phase, and any anharmonicity beyond the modes' shift with strain.", "A mean coefficient is over the directions, and at one temperature unless a range is named. The bulk moduli are Reuss's bound. Those at 0 and 300 K are the static lattice's at those temperatures' volumes, so they have only the softening that comes from swelling. The modes are grouped by frequency, and their Grüneisen parameters are weighted by heat capacity. Those, the thermal pressures and any compliances are at the volume of 0 K with zero-point motion, and the mean coefficient is the thermal pressure over three times the modulus there.", "Wavevectors q are in the reciprocal axes of the conventional cell.", "The values leave out spin–orbit coupling.", "The remaining notes are on the crystal's structure and ground state.", "The ground state's two gaps alone don't show whether spin–orbit coupling has inverted the bands.", "r²SCAN+rVV10 puts Cu's and Ag's filled d levels too high, so such a compound's gap is typically 0.6 to 1.1 eV too narrow, and can close.", "With spin–orbit coupling a gap in r²SCAN+rVV10 is usually too narrow, unless the bands are inverted, so it needn't be nearer the real one than the gap without."], "structure": {"cell": {"a": 4.141, "c": 17.755}, "sites": [["Cu", "2a", 0, 0, 0], ["Ga", "4e", 0, 0, 0.3266], ["As", "2c", 0, 0.5, 0.25], ["Te", "4f", 0, 0.5, 0.582]], "relaxed_in": "r²SCAN+rVV10", "starting_structure": "a calculated one, made by putting other elements into a structure from the Materials Project or the Crystallography Open Database and relaxing it with the learned potential PET-OMat"}, "values": {"mean_linear_expansion_at_300_K_1e-6_per_K": 8.0, "expansion_by_axis_at_300_K_1e-6_per_K": {"a": 6.8, "b": 6.8, "c": 10.3}, "thermal_pressure_by_axis_at_300_K_MPa_per_K": {"a": 1.4, "b": 1.4, "c": 1.6}, "compliances_at_0_K_per_TPa": {"S11 + S12": 11.2, "S13": -5.81, "S33": 16.9}, "mean_linear_expansion_by_temperature_1e-6_per_K": {"100 K": 4.5, "200 K": 7.2, "300 K": 8.0, "400 K": 8.2, "500 K": 8.4, "700 K": 8.5, "1000 K": 8.6, "1300 K": 8.6}, "mean_linear_expansion_from_300_to_1000_K_1e-6_per_K": 8.4, "fully_quasi_harmonic_expansion_at_300_K_1e-6_per_K": 8.3, "mean_gruneisen_parameter_at_300_K": 0.96, "mean_frequency_by_third_of_the_modes_cm-1": {"lowest": 65, "middle": 158, "highest": 223}, "gruneisen_parameter_by_third_of_the_modes": {"lowest": -0.2, "middle": 1.7, "highest": 1.5}, "part_of_mean_expansion_by_third_of_the_modes_1e-6_per_K": {"lowest": -0.7, "middle": 4.8, "highest": 3.9}, "thermal_pressure_at_300_K_MPa_per_K": 1.5, "zero_point_swelling_percent_of_volume": 0.38, "volume_at_300_K_Å3_per_atom": 25.58, "density_at_300_K_g_per_cm3": 5.77, "static_bulk_modulus_GPa": 63, "bulk_modulus_at_0_K_GPa": 62, "bulk_modulus_at_300_K_GPa": 61, "heat_capacity_at_constant_pressure_at_300_K_J_per_K_mol_atoms": 23.9, "specific_heat_at_300_K_J_per_g_K": 0.269, "calculated_wavevectors": [{"at": "q = (0, 0, 1/2)", "percent_of_zone": 6.2, "modes_as_cm-1_and_gruneisen_parameter": [[24, 0.3], [24, 0.3], [37, 1.5], [51, -0.8], [51, -0.8], [68, -0.7], [68, -0.7], [104, 1.5], [156, 1.7], [178, 1.71], [185, 2.29], [185, 2.29], [196, 1.63], [196, 1.63], [236, 1.08], [243, 1.51], [243, 1.51], [261, 1.06]]}, {"at": "q = (1/4, 0, 1/4)", "percent_of_zone": 12.5, "modes_as_cm-1_and_gruneisen_parameter": [[35, -0.4], [47, 0.3], [51, -1.1], [67, -0.6], [68, 0.3], [82, 0.7], [90, 0.7], [127, 1.3], [149, 1.4], [173, 2.03], [185, 2.29], [186, 2.2], [197, 1.61], [205, 1.58], [221, 1.24], [243, 1.22], [243, 1.53], [250, 1.38]]}, {"at": "q = (1/4, 0, 3/4)", "percent_of_zone": 12.5, "modes_as_cm-1_and_gruneisen_parameter": [[38, -0.8], [41, -0.4], [46, -0.9], [53, -0.1], [67, -0.7], [88, 0.2], [105, 1.2], [120, 1.2], [156, 1.6], [169, 1.9], [185, 2.29], [186, 2.16], [197, 1.61], [206, 1.52], [222, 1.28], [241, 1.29], [243, 1.53], [250, 1.32]]}, {"at": "q = (1/2, 0, 0)", "percent_of_zone": 12.5, "modes_as_cm-1_and_gruneisen_parameter": [[41, -1.7], [55, -0.8], [56, -0.6], [62, -0.6], [63, -0.2], [84, 0.3], [125, 1.3], [146, 1.2], [157, 1.5], [181, 1.98], [185, 2.29], [186, 1.88], [198, 1.59], [206, 1.47], [213, 1.43], [239, 1.39], [240, 1.45], [243, 1.55]]}, {"at": "q = (1/4, 1/4, 1/2)", "percent_of_zone": 12.5, "modes_as_cm-1_and_gruneisen_parameter": [[56, -0.2], [57, -0.2], [63, -0.2], [74, -0.1], [87, 0.3], [92, 0.2], [110, 1.4], [129, 1.2], [152, 1.5], [166, 2.0], [181, 2.13], [189, 2.25], [200, 1.62], [206, 1.51], [211, 1.46], [226, 1.51], [246, 1.48], [247, 1.39]]}, {"at": "q = (1/4, 1/4, 0)", "percent_of_zone": 6.2, "modes_as_cm-1_and_gruneisen_parameter": [[54, -0.2], [57, -0.4], [65, -0.3], [66, -0.4], [88, 0.2], [94, 0.3], [108, 1.4], [135, 1.3], [148, 1.4], [168, 2.1], [180, 2.13], [189, 2.26], [199, 1.61], [206, 1.54], [213, 1.46], [226, 1.51], [246, 1.51], [248, 1.35]]}, {"at": "q = (1/4, 1/4, 1)", "percent_of_zone": 6.2, "modes_as_cm-1_and_gruneisen_parameter": [[55, -0.2], [58, -0.1], [68, 0.1], [76, 0.1], [87, 0.2], [90, 0.1], [116, 1.4], [120, 1.1], [156, 1.5], [163, 2.1], [182, 2.14], [189, 2.25], [201, 1.65], [206, 1.46], [209, 1.48], [226, 1.51], [246, 1.4], [247, 1.49]]}, {"at": "q = (1/2, 1/4, 1/4)", "percent_of_zone": 25.0, "modes_as_cm-1_and_gruneisen_parameter": [[60, -0.6], [63, -0.6], [69, -0.5], [77, -0.1], [85, 0.2], [90, 0.1], [135, 1.5], [148, 1.3], [151, 1.4], [173, 2.1], [178, 1.98], [190, 2.25], [202, 1.55], [205, 1.5], [209, 1.53], [229, 1.59], [232, 1.53], [245, 1.52]]}, {"at": "q = (1/2, 1/2, 1/2)", "percent_of_zone": 6.2, "modes_as_cm-1_and_gruneisen_parameter": [[62, -0.5], [68, -1.0], [73, -0.8], [79, -0.5], [85, 0.0], [91, -0.1], [151, 1.5], [163, 2.0], [165, 1.5], [169, 2.1], [170, 1.47], [193, 2.22], [200, 1.69], [209, 1.2], [212, 1.43], [229, 1.65], [229, 1.66], [233, 1.71]]}]}, "ground_state": {"method": "r²SCAN+rVV10", "program": "dft", "energy_above_hull_meV_per_atom": 17, "magnetic_order": "none"}, "notes_on_the_results": {"notes": ["As a check, a set that samples the zone more coarsely (3 special wavevectors, in supercells of up to 24 atoms) gives a mean coefficient of 7.9 × 10⁻⁶/K and a mean Grüneisen parameter of 0.95, both at 300 K. Along an axis the two sets' coefficients differ by up to 0.0 × 10⁻⁶/K. Both sets were chosen by the learned potentials PET-OMAD and PET-MAD, which give 7.7 and 7.4 × 10⁻⁶/K for the mean coefficient at 300 K, on structures that the potentials relaxed and DFT didn't.", "In the coarser set of wavevectors, the Grüneisen parameters of the groups of modes differ by up to 0.02, and their mean frequencies by up to 1%.", "Modes with a negative Grüneisen parameter cancel 11% of what the rest adds to the mean coefficient. In the coarser set that share is 12%.", "In DFT the crystal has no imaginary mode at the wavevectors that were calculated for these numbers, near the volume that zero-point motion gives it. It is stable throughout the zone in the learned potentials PET-OMAD, PET-MAD and PET-OMat, on structures that the potentials relaxed and DFT didn't.", "A separate calculation of its harmonic spectrum, by frozen waves, found no imaginary mode at its own wavevectors."]}, "run_times": {"this_property": ["The learned potential PET-OMAD, relaxation, and quasi-harmonic phonons in supercells (6-atom unit cell): 72 s on 4 vCPUs (AMD EPYC).", "The learned potential PET-MAD, relaxation, and quasi-harmonic phonons in supercells (6-atom unit cell): 1.8 min on 4 vCPUs (AMD EPYC).", "The learned potential PET-OMat, relaxation, and quasi-harmonic phonons in supercells (6-atom unit cell): 71 s on 4 vCPUs (AMD EPYC).", "r²SCAN+rVV10 single point, 14 runs (6 atoms, 400 k-points): 13 to 41 s each on 4 vCPUs (Intel Xeon), summing to 6.4 min.", "r²SCAN+rVV10 single point, 292 runs (24 atoms): from 34 s (96 k-points) to 3.4 min (100 k-points) on 16 vCPUs, summing to 8.2 h.", "Together these used 133 vCPU-hours."]}}